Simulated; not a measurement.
{"formula": "K4AmO4", "space_group": "C2/m", "property": "Bader charges", "method": {"name": "r²SCAN, with Bader's analysis of the density", "program": "our DFT code", "known_error": "In our tests on over 100 crystals, our DFT code's and VASP's mean charges of an element differed by 0.01 e in the median, and by about 0.3 e at most, in perchlorates, where our DFT code's match a calculation with all the electrons."}, "notes": ["A Bader charge is not an oxidation state: in a salt it's usually smaller, and in an alloy it also counts how the atoms share the space.", "Our own script averages the atoms' charges, and gives any maximum of the density on a bond between two like atoms of a non-metal or metalloid to those atoms.", "The values leave out spin–orbit coupling.", "The remaining notes are on the crystal's structure and ground state.", "Nearly all the compounds of Am from which the hull is built are copies of like elements' compounds, so a missing competing phase is likelier than usual.", "A partly filled 5f shell has several states in r²SCAN, and a calculation can end in one that is up to 0.1 eV per atom above the lowest, with another gap and another ranking of the magnetic orders. In our tests against measurement, r²SCAN bound trivalent americium too weakly, by about 0.8 eV for each Am atom, and tetravalent by 0.4. So it can make americium divalent where it really isn't.", "r²SCAN puts the filled 5f levels of americium too high and the empty ones too low, so the real gap may be much wider than r²SCAN's, as it was by 1.5 to 2 eV in our tests of three dioxides.", "The ground state's two gaps alone don't show whether spin–orbit coupling has inverted the bands.", "r²SCAN can choose the wrong magnetic order, or give one to a crystal that really has none."], "caution": "The crystal's structure or ground state is in some doubt; see the notes after the results.", "structure": {"cell": {"a": 12.613, "b": 3.678, "c": 8.837, "beta": 120.7}, "sites": [["K", "4i", 0.2084, 0, 0.8257], ["K", "4i", 0.3767, 0, 0.5955], ["Am", "2a", 0, 0, 0], ["O", "4i", 0.1737, 0, 0.2502], ["O", "4i", 0.4328, 0, 0.0947]], "relaxed_in": "r²SCAN", "starting_structure": "a guess, made by putting other elements into another crystal's structure, with its cell estimated from like compounds, by learned potentials and a fit to DFT's volumes"}, "values": {"mean_charges_e": {"K": 0.78, "Am": 2.22, "O": -1.34}, "mean_basin_volumes_Å3": {"K": 20.9, "Am": 16.9, "O": 17.2}}, "ground_state": {"method": "r²SCAN", "program": "our DFT code", "energy_above_hull_meV_per_atom": 30, "magnetic_order": "ferromagnetic", "kind_of_order_is_decided_in_this_method": false}, "notes_on_the_results": {"notes": ["The basins leave out 4% of the cell, where the density is under 0.001 electrons per bohr³.", "The remaining notes are on the crystal's structure and ground state.", "The ground state's moments on americium are the spins alone, without the orbital moments that spin–orbit coupling brings. The real moments on americium, and their order, may be quite different, or they may vanish.", "The magnetic order is undecided, since the lowest states are too close to rank with confidence."]}, "run_times": {"this_property": ["Our DFT code, r²SCAN single point with Bader charges (9 atoms, 288 k-points, spin-polarised): 37 s on 16 vCPUs (Intel Xeon)."]}}